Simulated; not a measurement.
{"formula": "MnNbCl6", "space_group": "C2/c", "property": "refractive index and optical absorption", "method": {"name": "r²SCAN+U+rVV10 by independent particles, moved to HSE06's gap, without excitons, local fields, phonons or spin–orbit coupling", "program": "dft", "known_error": "We have no test on magnets, and in our tests on 54 other crystals with direct gaps over 1.2 eV, it missed the refractive index measured below the gap by 3% on average."}, "notes": ["HSE06 can hold up moments and open a false gap in a compound that is really a metal, as many with one d electron or a mixed valence are.", "The onsets share the error of HSE06's gap. In our tests on 44 magnetic insulators of 3d metals, HSE06 missed the measured gap, mostly an edge of absorption, by 0.7 eV on average, and was usually too wide.", "Coordinates of k are in the reciprocal axes of the conventional cell.", "The remaining notes are on the crystal's structure and ground state.", "r²SCAN+U+rVV10 can choose the wrong magnetic order, or give one to a crystal that really has none."], "caution": "Some of these results are doubtful; see the notes after them.", "values": {"refractive_index_at_long_wavelengths": 2.01, "electronic_permittivity": 4.03, "refractive_index_at_589_nm": 1.77, "refractive_index_at_589_nm_by_polarisation": {"along b": 1.58, "at 20° from a": 1.79, "at 20° from c": 1.93}, "birefringence_at_long_wavelengths": 0.133, "birefringence_at_589_nm": 0.348, "abbe_number": null, "onset_of_direct_absorption_at_1_per_μm_eV": 1.64, "onset_above_band_gap_eV": 0.06, "onset_of_direct_absorption_at_10_per_μm_eV": 1.75, "direct_absorption_at_589_nm_per_μm": 0.17, "efficiency_of_an_ideal_solar_cell_0.5_μm_thick_by_direct_absorption_percent": 13.7}, "structure": {"cell": {"a": 6.21, "b": 11.044, "c": 11.578, "beta": 90.46}, "sites": [["Mn", "4e", 0, 0.0093, 0.25], ["Nb", "4e", 0, 0.3305, 0.25], ["Cl", "8f", 0.1512, 0.1747, 0.1276], ["Cl", "8f", 0.1698, 0.488, 0.1296], ["Cl", "8f", 0.1871, 0.1596, 0.6291]], "relaxed_in": "r²SCAN+U+rVV10 (U = 1.7 eV on Mn)", "starting_structure": "a calculated one, made by putting other elements into a structure from the Materials Project or the Crystallography Open Database and relaxing it with the learned potential PET-OMat"}, "ground_state": {"method": "r²SCAN+U+rVV10", "program": "dft", "energy_above_hull_meV_per_atom": 41, "magnetic_order": "ferrimagnetic"}, "notes_on_the_results": {"notes": ["Every transition is moved up by 1.16 eV, which makes the least direct gap 1.64 eV, as in HSE06. The band gap in HSE06 is 1.58 eV, and without phonons nothing is absorbed between the two.", "The transition across r²SCAN+U+rVV10's least direct gap, at a point near k = (0, 0.59, 0), is forbidden or nearly so: its Kane energy 2|p|²/m is under 0.01 eV. No transition at that point up to 3.0 eV higher has a mean Kane energy of 1 eV.", "The polarisations' onsets lie close together: their spread, from where one reaches 1 per μm to where all do, is 0.06 eV.", "Up to 9 eV, the mean ε₂, smoothed by 0.1 eV, has peaks of 2.0 at 1.8 eV, 0.67 at 3.9 eV, 3.6 at 4.9 eV and 4.5 at 7.9 eV.", "Light of 589 nm lies above the direct gap, so the index there is the real part of a complex one, which we haven't tested and which can change fast with the wavelength. The mean index rises by 0.1580 from 656 to 486 nm, for an Abbe number of 4.9, which doesn't count, since the crystal absorbs at or near those wavelengths.", "Sunlight (AM1.5G) offers 26.1 mA/cm² above the band gap of 1.58 eV, of which a film 500 nm thick on a mirror, with no reflection at its front, absorbs 11.8 by direct transitions. With only the radiative loss of a perfect absorber with that gap, a film's efficiency would be 13.7%. That is as uncertain as the absorption near the edge.", "The shift exceeds the gap that it corrects, so the strength of the absorption near the edge is uncertain. Where that absorption is strong, the index is uncertain too, even at long wavelengths. In a magnet one shift for all transitions is crude, and those within an ion's own shell, which colour many such crystals, are missing. Local fields would lower the index and the absorption most for light polarised perpendicular to its layers. In our tests on four layered semiconductors, that index less the one within the layers was 0.2 to 0.6 too high, so a large birefringence may be half the real one, and a small one many times too small or of the wrong sign.", "The remaining notes are on the crystal's structure and ground state.", "The crystal's relaxation began in space group P-31c with 16 atoms in the primitive cell, and didn't keep that symmetry.", "The crystal has moments on Nb, which has no U, and in our tests on such compounds the gap in r²SCAN+U+rVV10 was typically a third of HSE06's."]}, "run_times": {"this_property": ["HSE06 single point with band energies (16 atoms, 24 k-points, bands at 10 k-points, spin-polarised): 2.0 min on 16 vCPUs (Intel Xeon).", "r²SCAN+U+rVV10 single point with independent-particle optics (16 atoms, 108 k-points, 167 bands, k·p interpolation between the k-points, spin-polarised): 2.5 min on 16 vCPUs (Intel Xeon).", "r²SCAN+U+rVV10 single point with independent-particle optics (16 atoms, 108 k-points, 1 k-point for the optics, 41 empty bands, spin-polarised): 2.1 min on 16 vCPUs (Intel Xeon).", "Together these used 1.8 vCPU-hours."]}}